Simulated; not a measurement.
{"material": "amorphous SiO₂/largely crystalline HfO₂ with an oxide layer of 50% Be and 50% In", "family": "dipole layers between amorphous silica and largely crystalline hafnia", "design": {"dopant": "Be", "codopant": "In", "share": 50}, "added_cations_1e14_per_cm2": {"Be": 3.63, "In": 3.63}, "method": "Learned potentials made this structure. NEP89 quenched the two films, and PET-MAD relaxed them, and then, with every mass set to 25 u, melted the middle of the stack at 5000 K, held it at 3200 K for 4.5 ps, cooled it to 1400 K in 9 ps and then to 100 K, and relaxed it. r²SCAN at 500 eV (PAW, Γ point, dipole correction) then relaxed it for up to 12 steps, towards 0.12 eV/Å. Atoms tagged 0 stayed where the potentials put them, and those tagged 2 moved as one body. The undoped stacks' and crystalline oxides' values were calculated beforehand in the DFT code, with the same PAW files. A threshold shift is the vacuum step of a blank, which is the same stack with a layer of HfO₂, less this stack's.", "check_against_measurements": "This method missed its check: for six elements, differences between mean shifts were 0.32 V off, where 0.25 was allowed and predicting no change gives 0.44. That supports a large change's direction, and not its size. The other quantities are unchecked. No measured shift was compared for Be. No measured shift was compared for In.", "limits": "There is no silicon channel, gate metal or fixed charge, and the layer was put at the interface by hand. The potentials have no explicit long-range electrostatics. PET-MAD's energies favour large dipoles more than r²SCAN's do, so it probably exaggerates differences between layers. The slab's free faces can set its gap. The melt's height is fixed by an assumed volume for each oxide, which the added thickness mostly repeats.", "note": "This is one small glass. Its step scatters from glass to glass by 0.6 to 1.2 V, depending on the layer, so only the mean of many is a prediction. A state's shares are as the DFT code divides it among the atoms, and another division would give other shares.", "zero_of_the_shifts": "The blank only adds HfO₂ to HfO₂, which should shift nothing, yet its vacuum step lies 0.26 ± 0.05 V from that of the stack with no layer, for an unknown cause. So the zero of these shifts is unsure by about that much, and those from the blank were mostly more negative than the measured ones. This layer's mean shift is negative from the blank and positive from the stack with no layer, so the calculation doesn't show which way it moves a threshold.", "threshold_shift_of_all_cells_V": {"mean": -0.078, "standard_error": 0.077, "cells": 125, "mean_from_the_stack_with_no_layer": 0.182}, "r2SCAN": {"vacuum_step_hafnia_less_silica_eV": -1.418, "slab_gap_eV": 4.082, "highest_filled_state_shares": {"O": 0.95, "Si": 0.0, "Hf": 0.05, "In": 0.0, "Be": 0.0}, "lowest_empty_state_shares": {"O": 0.56, "Si": 0.04, "Hf": 0.11, "In": 0.26, "Be": 0.02}, "threshold_shift_V": -0.585, "largest_force_left_eV_per_angstrom": 0.089, "dopants": {"Be": {"effective_coordination_number": 3.17, "oxygen_bond_angstrom": 1.584, "share_of_its_oxygens_on_Si": 0.08, "share_of_its_oxygens_on_Hf": 0.92}, "In": {"effective_coordination_number": 5.04, "oxygen_bond_angstrom": 2.14, "share_of_its_oxygens_on_Si": 0.5, "share_of_its_oxygens_on_Hf": 0.6}}, "Si_O_Si_bridges": 42, "oxygens_on_one_Si": 14, "O_O_bonds": 0}, "structure_from_the_learned_potentials": {"cell_angstrom": [10.5, 10.5, 29.0], "elements": "O O Si O Si Si Si O O O O Si O O O O O O O Si O Si O Si O Si Si O O Si O Si O O O O O Si O O Si O Si Si O O Si O O O O Si Si O O O Si O Si O O O O O O O O Si O Si Si O Hf O O Hf O Hf O O Hf O Hf O O O O O Hf Hf O O Hf O O O O Hf O O Hf O O O O O O O Hf Hf O O O O Hf O Hf O Hf Hf O O Hf Hf Hf O O Hf O O Hf O Hf O O O O Hf O Hf O O O O In O Be O O O O O In Be Be O In In Be O O O", "tags": "011100011011011010010101011011011011110001000101111110110001100010011101221111111222212112211211212112111122122121222221122211212222211122112121111111111111111111", "positions_angstrom": [[1.367, 3.552, 9.245], [0.468, 5.302, 10.766], [6.889, 4.895, 9.8], [7.558, 6.737, 13.751], [2.68, 0.043, 7.45], [1.785, 3.06, 7.748], [7.221, 2.867, 6.133], [4.151, 9.637, 13.129], [8.847, 9.976, 11.179], [1.906, 1.447, 7.681], [6.33, 9.099, 11.601], [4.875, 8.595, 12.152], [5.672, 4.278, 8.836], [10.018, 9.292, 14.601], [5.199, 7.199, 12.951], [3.459, 10.0, 8.796], [6.152, 4.687, 13.512], [0.466, 3.497, 6.823], [2.461, 7.602, 8.775], [3.65, 3.222, 12.632], [6.526, 1.433, 5.732], [3.114, 8.497, 16.896], [8.234, 2.994, 7.486], [7.292, 10.107, 10.763], [9.153, 5.465, 6.756], [8.745, 5.807, 14.578], [6.912, 3.41, 14.334], [6.089, 9.77, 6.966], [6.685, 1.069, 11.034], [3.418, 0.38, 13.878], [8.081, 5.749, 9.074], [10.23, 9.132, 10.983], [0.218, 2.769, 11.513], [5.876, 3.805, 6.346], [1.868, 0.107, 14.257], [9.835, 7.584, 11.303], [9.512, 5.376, 12.934], [1.163, 3.832, 10.798], [10.291, 7.312, 8.069], [7.688, 7.738, 7.544], [4.943, 3.433, 7.657], [9.851, 1.006, 13.653], [8.811, 6.591, 7.876], [9.366, 3.856, 6.603], [3.839, 0.305, 6.302], [3.858, 8.343, 10.921], [5.399, 0.698, 6.698], [2.605, 3.9, 11.592], [1.364, 6.683, 12.798], [8.019, 6.208, 16.1], [2.964, 9.616, 18.159], [0.04, 6.284, 11.966], [6.614, 2.598, 11.503], [5.242, 8.067, 8.756], [7.42, 3.514, 10.452], [3.451, 4.097, 14.044], [3.756, 8.474, 9.327], [8.5, 3.417, 5.214], [6.584, 8.789, 8.133], [3.322, 1.669, 12.907], [10.241, 6.528, 18.027], [1.533, 9.385, 7.153], [3.312, 3.668, 7.446], [7.314, 9.8, 9.182], [5.676, 3.398, 15.495], [0.505, 9.265, 9.546], [5.182, 1.82, 7.889], [0.44, 10.261, 13.633], [7.522, 2.741, 12.861], [6.385, 6.076, 12.747], [1.046, 8.33, 8.332], [0.699, 9.698, 12.145], [8.473, 9.644, 22.252], [4.975, 0.579, 23.779], [1.999, 4.934, 16.292], [3.167, 8.03, 19.7], [8.481, 9.391, 20.12], [6.822, 3.015, 19.534], [1.454, 6.86, 19.936], [7.22, 9.306, 15.509], [8.376, 0.199, 18.414], [10.22, 5.512, 21.97], [1.468, 4.393, 22.256], [3.223, 0.256, 21.967], [3.221, 5.503, 21.961], [9.866, 9.126, 17.994], [10.223, 0.261, 21.959], [8.346, 4.144, 14.766], [1.557, 5.461, 18.398], [6.723, 6.979, 23.352], [1.471, 0.578, 23.78], [6.476, 9.954, 18.531], [5.558, 1.582, 16.394], [1.468, 3.02, 23.73], [5.01, 1.565, 19.694], [1.934, 8.438, 15.84], [4.968, 3.021, 23.734], [4.028, 4.423, 16.224], [3.22, 2.977, 21.774], [2.821, 7.16, 17.847], [6.598, 8.17, 19.659], [8.47, 5.832, 23.786], [4.833, 9.382, 20.174], [1.601, 4.121, 20.007], [0.256, 3.853, 17.715], [4.089, 2.567, 17.36], [10.221, 8.235, 21.773], [6.722, 8.233, 21.769], [6.295, 7.544, 15.933], [10.222, 6.982, 23.358], [4.972, 5.83, 23.775], [5.028, 4.093, 20.192], [10.223, 2.985, 21.772], [6.947, 1.857, 17.862], [3.223, 6.976, 23.349], [3.222, 8.229, 21.765], [10.223, 1.728, 23.354], [6.724, 0.26, 21.962], [6.723, 1.726, 23.357], [3.424, 2.843, 19.438], [6.88, 7.363, 17.843], [8.473, 0.578, 23.78], [1.472, 9.643, 22.251], [3.222, 1.726, 23.358], [10.147, 7.984, 19.658], [8.349, 6.915, 19.798], [8.471, 8.273, 23.726], [8.181, 5.731, 18.181], [4.971, 8.271, 23.723], [8.474, 3.02, 23.728], [4.971, 4.388, 22.255], [6.723, 5.508, 21.964], [8.472, 4.395, 22.258], [4.623, 8.605, 16.39], [10.233, 6.334, 15.091], [8.715, 1.638, 19.685], [1.474, 8.272, 23.724], [4.973, 9.642, 22.251], [5.097, 3.081, 11.832], [8.481, 0.223, 15.052], [1.474, 5.831, 23.781], [1.827, 1.526, 19.224], [6.717, 2.981, 21.777], [8.517, 4.221, 19.794], [1.604, 5.327, 14.232], [4.971, 6.027, 15.898], [4.998, 5.302, 19.104], [0.556, 3.559, 14.768], [6.496, 5.836, 11.122], [4.928, 6.843, 19.652], [9.217, 0.785, 16.701], [7.141, 1.749, 14.96], [10.419, 2.807, 19.566], [1.965, 10.499, 19.071], [0.733, 3.85, 16.251], [6.418, 4.699, 18.33], [9.739, 3.087, 13.231], [10.481, 8.039, 16.27], [5.343, 0.121, 19.384], [1.43, 9.433, 20.094], [3.573, 4.754, 18.346], [4.278, 0.704, 15.187]]}, "structure_after_r2SCAN": {"cell_angstrom": [10.5, 10.5, 29.0], "elements": "O O Si O Si Si Si O O O O Si O O O O O O O Si O Si O Si O Si Si O O Si O Si O O O O O Si O O Si O Si Si O O Si O O O O Si Si O O O Si O Si O O O O O O O O Si O Si Si O Hf O O Hf O Hf O O Hf O Hf O O O O O Hf Hf O O Hf O O O O Hf O O Hf O O O O O O O Hf Hf O O O O Hf O Hf O Hf Hf O O Hf Hf Hf O O Hf O O Hf O Hf O O O O Hf O Hf O O O O In O Be O O O O O In Be Be O In In Be O O O", "tags": "011100011011011010010101011011011011110001000101111110110001100010011101221111111222212112211211212112111122122121222221122211212222211122112121111111111111111111", "positions_angstrom": [[1.367, 3.552, 9.245], [0.576, 5.32, 10.77], [6.909, 4.872, 9.791], [7.662, 6.712, 13.761], [2.68, 0.043, 7.45], [1.785, 3.06, 7.748], [7.221, 2.867, 6.133], [4.266, 9.613, 13.127], [8.886, 9.962, 11.19], [1.906, 1.447, 7.681], [6.388, 9.056, 11.581], [4.937, 8.553, 12.136], [5.672, 4.278, 8.836], [10.204, 9.27, 14.549], [5.277, 7.162, 12.934], [3.459, 10.0, 8.796], [6.283, 4.659, 13.508], [0.466, 3.497, 6.823], [2.461, 7.602, 8.775], [3.767, 3.218, 12.598], [6.526, 1.433, 5.732], [3.345, 8.456, 16.842], [8.234, 2.994, 7.486], [7.333, 10.088, 10.763], [9.153, 5.465, 6.756], [8.907, 5.781, 14.541], [7.058, 3.372, 14.293], [6.089, 9.77, 6.966], [6.72, 1.044, 11.046], [3.574, 0.372, 13.875], [8.081, 5.749, 9.074], [10.282, 9.144, 10.998], [0.295, 2.775, 11.508], [5.876, 3.805, 6.346], [2.016, 0.121, 14.238], [9.929, 7.598, 11.343], [9.632, 5.389, 12.922], [1.238, 3.838, 10.799], [10.291, 7.312, 8.069], [7.688, 7.738, 7.544], [4.943, 3.433, 7.657], [10.004, 1.002, 13.634], [8.811, 6.591, 7.876], [9.366, 3.856, 6.603], [3.839, 0.305, 6.302], [3.887, 8.334, 10.921], [5.399, 0.698, 6.698], [2.69, 3.872, 11.573], [1.502, 6.693, 12.783], [8.221, 6.125, 16.072], [3.204, 9.58, 18.098], [0.166, 6.303, 11.971], [6.701, 2.586, 11.47], [5.242, 8.067, 8.756], [7.48, 3.483, 10.386], [3.596, 4.098, 14.005], [3.756, 8.474, 9.327], [8.5, 3.417, 5.214], [6.584, 8.789, 8.133], [3.506, 1.658, 12.898], [10.495, 6.511, 17.982], [1.533, 9.385, 7.153], [3.312, 3.668, 7.446], [7.314, 9.8, 9.182], [5.837, 3.338, 15.457], [0.505, 9.265, 9.546], [5.182, 1.82, 7.889], [0.6, 10.27, 13.598], [7.63, 2.724, 12.81], [6.475, 6.053, 12.75], [1.046, 8.33, 8.332], [0.809, 9.735, 12.095], [8.736, 9.575, 22.204], [5.238, 0.511, 23.732], [2.194, 4.921, 16.266], [3.426, 7.984, 19.651], [8.746, 9.34, 20.073], [7.067, 2.97, 19.487], [1.713, 6.811, 19.905], [7.436, 9.27, 15.54], [8.619, 0.152, 18.373], [10.483, 5.443, 21.923], [1.732, 4.324, 22.208], [3.486, 0.187, 21.92], [3.484, 5.435, 21.914], [10.12, 9.101, 17.95], [10.486, 0.192, 21.912], [8.5, 4.106, 14.71], [1.794, 5.429, 18.373], [6.986, 6.911, 23.305], [1.734, 0.509, 23.733], [6.726, 9.901, 18.508], [5.763, 1.53, 16.371], [1.731, 2.951, 23.683], [5.254, 1.509, 19.653], [2.178, 8.384, 15.768], [5.231, 2.953, 23.687], [4.223, 4.388, 16.191], [3.484, 2.909, 21.726], [3.051, 7.126, 17.801], [6.855, 8.11, 19.611], [8.733, 5.763, 23.739], [5.078, 9.33, 20.129], [1.856, 4.063, 19.963], [0.44, 3.845, 17.691], [4.311, 2.534, 17.331], [10.484, 8.166, 21.726], [6.985, 8.164, 21.722], [6.529, 7.48, 15.915], [10.486, 6.913, 23.311], [5.235, 5.762, 23.728], [5.277, 4.044, 20.143], [10.486, 2.916, 21.725], [7.168, 1.804, 17.824], [3.486, 6.908, 23.301], [3.485, 8.161, 21.718], [10.486, 1.659, 23.306], [6.987, 0.192, 21.915], [6.986, 1.657, 23.31], [3.677, 2.798, 19.39], [7.146, 7.304, 17.812], [8.736, 0.51, 23.732], [1.735, 9.574, 22.204], [3.485, 1.658, 23.311], [10.4, 7.944, 19.612], [8.609, 6.861, 19.764], [8.734, 8.205, 23.678], [8.452, 5.667, 18.159], [5.234, 8.203, 23.676], [8.737, 2.951, 23.68], [5.234, 4.32, 22.208], [6.986, 5.439, 21.916], [8.735, 4.326, 22.21], [4.863, 8.552, 16.359], [10.398, 6.331, 15.045], [8.959, 1.593, 19.637], [1.737, 8.203, 23.677], [5.236, 9.574, 22.204], [5.198, 3.119, 11.78], [8.664, 0.187, 15.027], [1.737, 5.762, 23.734], [2.074, 1.479, 19.165], [6.98, 2.913, 21.729], [8.776, 4.164, 19.755], [1.769, 5.336, 14.216], [5.19, 5.976, 15.889], [5.254, 5.252, 19.056], [0.728, 3.564, 14.747], [6.555, 5.8, 11.127], [5.181, 6.792, 19.592], [9.421, 0.757, 16.653], [7.316, 1.708, 14.921], [10.681, 2.741, 19.522], [2.201, 10.452, 19.004], [0.921, 3.847, 16.23], [6.68, 4.65, 18.298], [9.872, 3.073, 13.248], [10.714, 8.027, 16.214], [5.589, 0.066, 19.346], [1.688, 9.394, 20.044], [3.812, 4.724, 18.31], [4.438, 0.669, 15.188]]}, "run_times": ["melt and quench of 2 cells with the learned potential PET-MAD, 64 runs (162 atoms): 2,107 to 5,176 s each on 4 vCPUs (AMD EPYC, Intel Xeon).", "r²SCAN relaxation, 128 runs (162 atoms): 114 to 849 s each on 16 vCPUs (AMD EPYC, Intel Xeon).", "HSE06 single point, 4 runs (162 atoms): 663 to 802 s each on 16 vCPUs (Intel Xeon)."]}